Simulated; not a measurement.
{"formula": "CoAsO4", "space_group": "I4_1md", "property": "band gap", "method": {"name": "HSE06, without phonons or spin–orbit coupling, but for the values that name the coupling", "program": "dft", "known_error": "In our tests on eight compounds of Cr, Fe, Co or Ni without moments, HSE06's gap was always wider than the measured one, by 0.5 to 2.3 eV, about as much as it lay above plain r²SCAN's."}, "notes": ["If this gap lies between the filled and the empty d levels of Co, HSE06 may overstate it, since in pyrite it sets such levels over 1 eV farther apart than GW does (Zhang and Jiang, 2021, Front. Chem. 9, 747972).", "HSE06's band edges were sought on its k-mesh, at points where the ground state's bands lie at or near their edges, and where its own levels pointed to a narrower gap. So a place that symmetry doesn't fix is usually taken from those bands, and is only rough.", "Coordinates of k are in the reciprocal axes of the conventional cell."], "caution": "The crystal's structure or ground state is in some doubt; see the notes after the results.", "values": {"band_gap_eV": 3.26, "gap_type": "indirect", "valence_top_at": "near k = (0, 0, 0.73)", "conduction_bottom_at": "Γ", "least_direct_gap_eV": 3.46, "least_direct_gap_at": "Γ", "band_gap_with_spin_orbit_eV": 3.26}, "structure": {"cell": {"a": 6.149, "c": 5.677}, "sites": [["Co", "4a", 0, 0, 0], ["As", "4a", 0, 0, 0.4877], ["O", "8b", 0, 0.1908, 0.7369], ["O", "8b", 0, 0.1927, 0.2533]], "relaxed_in": "r²SCAN+U (U = 2.3 eV on Co)", "starting_structure": "a calculated one from the Alexandria database"}, "ground_state": {"method": "r²SCAN+U", "program": "dft", "energy_above_hull_meV_per_atom": 29, "band_gap_eV": 2.01, "magnetic_order": "none"}, "notes_on_the_results": {"notes": ["Spin–orbit coupling doesn't change the gap in r²SCAN on this structure, and so is taken not to change HSE06's.", "The remaining notes are on the crystal's structure and ground state.", "Learned potentials relaxed some other structures of this formula and put them higher, and DFT didn't calculate them, so one may still be lower."]}, "run_times": {"this_property": ["HSE06 single point with band energies (12 atoms, 5×5×5 k-mesh, bands at 7 k-points): 28 s on 16 vCPUs (AMD EPYC).", "r²SCAN single point, 2 runs (12 atoms): 8 s (5×5×5 k-mesh) and 11 s (7×7×7 k-mesh) on 4 vCPUs (AMD EPYC).", "r²SCAN single point with band energies, 3 runs (12 atoms, 5×5×5 k-mesh): from 12 s (bands at 24 k-points) to 17 s (bands at 61 k-points) on 4 vCPUs (AMD EPYC), summing to 44 s.", "r²SCAN+SOC single point with band energies (12 atoms, 5×5×5 k-mesh, with a search for the band edges over many further k-points): 16 s on 16 vCPUs (AMD EPYC).", "Together these used 16 vCPU-minutes.", "Of these, the runs added for a hybrid functional (methods run: HSE06) used 7.5 vCPU-minutes.", "Of these, the runs added for a study of the band edges with spin–orbit coupling (methods run: r²SCAN, r²SCAN+SOC) used 8.5 vCPU-minutes.", "A calculation may also rest on runs that weren't added for it."]}}